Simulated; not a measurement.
{"material": "amorphous Be₀.₇Y₀.₃O₁.₁₅ on monolayer MoS₂", "family": "amorphous insulators on monolayer channels", "design": {"channel": "MoS2", "host": "Be", "guest": "Y", "share": 0.3, "nitrogen": 0}, "what": "one periodic stack of amorphous Be₀.₇Y₀.₃O₁.₁₅ and monolayer MoS₂, with two interfaces", "formula": "Be46Mo12Y20H8O80S24", "method": "A stack is periodic, with one perfect trigonal prismatic sheet of 12 formula units between the two faces of a film of the insulator. The film was melted and quenched alone by the learned potential PET-MAD, with every mass set to 25 u, and four hydrogens on each face, which extra anions balance (two H₂O in an oxide). Restraints kept it within 21 Å, the anions apart, and each hydrogen on an anion near its face. That potential, with D3's dispersion, laid the sheet on the film and set the stack's height. Then r²SCAN+rVV10 relaxed its atoms for up to about eight steps at Γ, and r²SCAN at one other k-point lined up the sheet and the film's middle by the potentials at their atoms. The insulator's edges are medians over 6 cells of the glass alone, which PET-MAD quenched and r²SCAN relaxed. They are from PBE0 with 1/ε∞ of exact exchange, in one snapshot of PET-MAD's zero-point and 300 K vibrations. The sheet is cut from the 2H crystal, as r²SCAN+rVV10 relaxes that. Its edges are the free sheet's in HSE06, each moved as spin–orbit coupling moves r²SCAN's. The code is our DFT code, but for the crystal, the spin–orbit shifts and the glass's ε∞, which are VASP's.", "check_against_measurements": {"summary": "This method failed its check, against 20 barriers for holes by photoemission on MoS₂ and WS₂ of one or more layers. A change of insulator was 1.31 eV off (root mean square), where 0.5 was allowed and predicting no change gives 1.28. The values were 1.0 eV off, and the worst, one each of TiO₂ and ZnO, 2.5 eV. Three changes of channel on silica were 0.95 eV off, against 0.57. Six conduction edges by internal photoemission were from 0.4 eV too low to 1.4 eV too high. These figures are from before hydrogen was tethered to the anions in the melt. The channel's gap, which the barrier for electrons subtracts, is unchecked, as are the density, the permittivity and the bonds.", "properties": {}}, "caveats": ["The barriers rest on the dipoles of the film's faces, which the potential and the assumed amount of hydrogen set, and the standard errors leave that out. The potential feels no long-range field, and nothing keeps a film unpolarised. So a stack's barriers are for the film's middle, between faces whose own can differ by 2 eV. An insulator that is grown on a sheet may meet it quite differently, and its screening of the sheet's gap isn't included.", "A stack has a gap if r²SCAN gives it over 0.3 eV at its one k-point. The others are averaged in, and the mean is unsound if they are the majority.", "By our own rule, a cell is partly crystallised if its cations' strongest Bragg peak is over half a perfect crystal's. Glassy ones have 0.15 to 0.4 of it, and some lie between.", "The hybrid's gaps of these glasses can miss those of real films by about 2 eV either way. Silica's is 9.9 eV against a measured 8.9 (Afanas'ev and Stesmans, 2000).", "The quick quench leaves defects in some films, such as molecules of water, or silicon with under four anions."], "this_stack": {"electron_barrier_ev": 2.55, "hole_barrier_ev": 2.304, "r2scan_gap_at_one_k_point_ev": 1.946}, "mean_of_all_stacks": {"electron_barrier_ev": 3.649, "hole_barrier_ev": 1.206, "percent_with_a_gap": 100.0}, "partly_crystallised": false, "strongest_bragg_peak_of_the_cations": 0.185, "closest_pair_across_without_hydrogen": {"atoms": "S–O", "angstrom": 2.97}, "hydrogens_on_no_anion": 0, "oxygens_with_two_or_more_hydrogens": 0, "quench_ps": 14.7, "structure_from_learned_potential": {"lattice_angstrom": [[11.0, 0.0, 0.0], [-5.5, 9.526, 0.0], [0.0, 0.0, 24.02]], "sites_fractional": [["Mo", 0.1893, 0.6834, 0.0635], ["S", 0.8576, 0.3517, 0.9981], ["S", 0.8575, 0.3521, 0.1263], ["Mo", 0.3547, 0.0169, 0.0632], ["S", 0.0236, 0.6847, 0.9988], ["S", 0.0225, 0.6846, 0.1281], ["Mo", 0.1892, 0.1828, 0.0633], ["S", 0.8559, 0.8497, 0.9979], ["S", 0.8557, 0.8503, 0.1275], ["Mo", 0.3559, 0.5165, 0.0638], ["S", 0.0225, 0.182, 0.9985], ["S", 0.0213, 0.1828, 0.1275], ["Mo", 0.5225, 0.8509, 0.0629], ["S", 0.1908, 0.5167, 0.9991], ["S", 0.1891, 0.5165, 0.1282], ["Mo", 0.5231, 0.3512, 0.0634], ["S", 0.1887, 0.0167, 0.9981], ["S", 0.1884, 0.0164, 0.1282], ["Mo", 0.6892, 0.683, 0.063], ["S", 0.3563, 0.3509, 0.999], ["S", 0.357, 0.3506, 0.1281], ["Mo", 0.8554, 0.016, 0.0626], ["S", 0.5207, 0.6837, 0.9988], ["S", 0.5229, 0.6845, 0.128], ["Mo", 0.6895, 0.1843, 0.0624], ["S", 0.3551, 0.85, 0.9983], ["S", 0.3565, 0.8516, 0.128], ["Mo", 0.8566, 0.5183, 0.063], ["S", 0.5218, 0.1846, 0.9986], ["S", 0.5225, 0.1842, 0.1277], ["Mo", 0.0227, 0.8506, 0.063], ["S", 0.6901, 0.5161, 0.9986], ["S", 0.6898, 0.5173, 0.1282], ["Mo", 0.0237, 0.3501, 0.0627], ["S", 0.6893, 0.0174, 0.9976], ["S", 0.6896, 0.0182, 0.1266], ["O", 0.1376, 0.861, 0.5272], ["O", 0.637, 0.6915, 0.6746], ["O", 0.2791, 0.5586, 0.3056], ["Be", 0.6107, 0.9229, 0.7058], ["Be", 0.2338, 0.6688, 0.2959], ["O", 0.549, 0.8033, 0.7492], ["Be", 0.9373, 0.3855, 0.7208], ["O", 0.5252, 0.9896, 0.6847], ["O", 0.684, 0.7275, 0.4579], ["O", 0.911, 0.6795, 0.8673], ["Be", 0.6322, 0.0703, 0.2606], ["O", 0.9041, 0.0654, 0.7411], ["O", 0.8139, 0.4518, 0.3385], ["Be", 0.264, 0.1395, 0.2684], ["O", 0.2826, 0.9839, 0.666], ["Be", 0.5684, 0.6933, 0.512], ["O", 0.123, 0.3342, 0.5095], ["Be", 0.4225, 0.4219, 0.4331], ["O", 0.212, 0.8694, 0.8764], ["O", 0.5106, 0.0696, 0.2948], ["O", 0.2096, 0.2414, 0.2517], ["Be", 0.7908, 0.1074, 0.5165], ["Be", 0.3579, 0.9637, 0.2696], ["Be", 0.9492, 0.0661, 0.5965], ["Be", 0.5461, 0.8684, 0.4016], ["O", 0.0869, 0.6984, 0.7649], ["Y", 0.0809, 0.833, 0.4347], ["O", 0.3606, 0.7865, 0.8376], ["Be", 0.5709, 0.0965, 0.3581], ["Y", 0.0634, 0.8637, 0.8167], ["Be", 0.4337, 0.34, 0.6469], ["Be", 0.1295, 0.2331, 0.8628], ["O", 0.6848, 0.1239, 0.5531], ["Be", 0.7679, 0.0949, 0.405], ["O", 0.7059, 0.1947, 0.8004], ["Be", 0.8431, 0.3361, 0.3623], ["O", 0.8615, 0.708, 0.7556], ["O", 0.9975, 0.1918, 0.6376], ["Be", 0.4226, 0.2268, 0.5069], ["Be", 0.2361, 0.9874, 0.7248], ["O", 0.4446, 0.7105, 0.4108], ["O", 0.2745, 0.0246, 0.4077], ["O", 0.5591, 0.5809, 0.7772], ["Y", 0.3145, 0.4105, 0.5566], ["Be", 0.8767, 0.5786, 0.6078], ["O", 0.4915, 0.9684, 0.4], ["O", 0.5057, 0.3558, 0.4662], ["O", 0.3328, 0.8085, 0.2659], ["O", 0.2645, 0.194, 0.5155], ["O", 0.4706, 0.7738, 0.5209], ["O", 0.6157, 0.928, 0.2519], ["O", 0.4842, 0.0736, 0.8678], ["Be", 0.4166, 0.0339, 0.4308], ["Y", 0.8738, 0.8062, 0.5389], ["O", 0.2915, 0.3121, 0.8609], ["Be", 0.8506, 0.3609, 0.8002], ["O", 0.5331, 0.2132, 0.385], ["O", 0.0953, 0.9894, 0.7338], ["O", 0.874, 0.6289, 0.4922], ["Y", 0.3845, 0.3646, 0.7737], ["Y", 0.6104, 0.218, 0.7203], ["O", 0.7205, 0.2238, 0.2394], ["O", 0.4353, 0.5481, 0.4839], ["Be", 0.3495, 0.94, 0.8369], ["O", 0.3633, 0.2224, 0.3188], ["O", 0.9539, 0.4244, 0.5136], ["O", 0.4777, 0.3074, 0.7011], ["O", 0.82, 0.2504, 0.6842], ["O", 0.7418, 0.9682, 0.6654], ["Y", 0.5094, 0.7111, 0.8362], ["Be", 0.8617, 0.1228, 0.6865], ["Y", 0.9312, 0.3532, 0.603], ["O", 0.0589, 0.0954, 0.8271], ["O", 0.8718, 0.4211, 0.8603], ["O", 0.9242, 0.7027, 0.3764], ["O", 0.5569, 0.4589, 0.2597], ["Be", 0.9362, 0.6195, 0.7471], ["O", 0.2652, 0.3537, 0.4042], ["O", 0.2884, 0.5271, 0.7727], ["O", 0.5589, 0.3153, 0.8077], ["Y", 0.6076, 0.9113, 0.5901], ["O", 0.7116, 0.9355, 0.4021], ["Be", 0.587, 0.2047, 0.8338], ["O", 0.4778, 0.1187, 0.4853], ["Be", 0.7912, 0.8743, 0.4325], ["Y", 0.7353, 0.543, 0.417], ["O", 0.1098, 0.5848, 0.886], ["Y", 0.1053, 0.1813, 0.4544], ["O", 0.9809, 0.3425, 0.7782], ["O", 0.1843, 0.515, 0.5831], ["Be", 0.5822, 0.2646, 0.448], ["Be", 0.6069, 0.3801, 0.5812], ["Be", 0.3816, 0.6694, 0.4733], ["O", 0.7673, 0.4355, 0.5774], ["Be", 0.8835, 0.3316, 0.4573], ["Be", 0.1409, 0.408, 0.7484], ["O", 0.5371, 0.4631, 0.6058], ["O", 0.0172, 0.5883, 0.6177], ["O", 0.0922, 0.4703, 0.6917], ["Be", 0.6527, 0.6305, 0.6192], ["Be", 0.1462, 0.2457, 0.6674], ["Y", 0.8618, 0.1194, 0.8242], ["O", 0.0292, 0.2864, 0.8799], ["Be", 0.5294, 0.1084, 0.5486], ["O", 0.1127, 0.6441, 0.3365], ["O", 0.9712, 0.3847, 0.4008], ["O", 0.2727, 0.2714, 0.6306], ["O", 0.1668, 0.2693, 0.7316], ["O", 0.5789, 0.5775, 0.8827], ["O", 0.74, 0.1754, 0.3595], ["O", 0.2923, 0.7419, 0.6505], ["Be", 0.541, 0.6454, 0.4202], ["O", 0.4901, 0.2268, 0.5723], ["Y", 0.8727, 0.851, 0.6885], ["Be", 0.3723, 0.1525, 0.3701], ["O", 0.4175, 0.9596, 0.5818], ["O", 0.8279, 0.6821, 0.6195], ["Y", 0.247, 0.7467, 0.5556], ["Be", 0.9581, 0.6032, 0.3427], ["O", 0.2638, 0.0126, 0.2483], ["Be", 0.9657, 0.5797, 0.8767], ["O", 0.7153, 0.9006, 0.8602], ["Be", 0.1529, 0.5845, 0.6431], ["Be", 0.2241, 0.7359, 0.8739], ["O", 0.8381, 0.4529, 0.7474], ["Be", 0.5733, 0.6797, 0.7291], ["O", 0.5321, 0.5246, 0.3848], ["O", 0.2162, 0.6122, 0.4777], ["Be", 0.0624, 0.1068, 0.7583], ["Be", 0.022, 0.4221, 0.8736], ["O", 0.007, 0.9675, 0.6068], ["Y", 0.3814, 0.4309, 0.3037], ["O", 0.8409, 0.0176, 0.5487], ["O", 0.651, 0.7251, 0.5669], ["Y", 0.1907, 0.5207, 0.3886], ["Y", 0.2356, 0.046, 0.5876], ["Y", 0.6071, 0.3162, 0.2895], ["Y", 0.7194, 0.5443, 0.8209], ["Be", 0.1146, 0.4716, 0.5152], ["O", 0.3114, 0.9679, 0.7755], ["Be", 0.3808, 0.925, 0.6498], ["O", 0.7458, 0.361, 0.4593], ["O", 0.8496, 0.1678, 0.4595], ["O", 0.951, 0.9356, 0.4502], ["Y", 0.2855, 0.7224, 0.7463], ["Be", 0.8369, 0.4723, 0.5114], ["H", 0.6818, 0.9113, 0.2326], ["H", 0.7952, 0.2584, 0.2127], ["H", 0.153, 0.2291, 0.2195], ["H", 0.4253, 0.8182, 0.2592], ["H", 0.3487, 0.3773, 0.8893], ["H", 0.6005, 0.5804, 0.9217], ["H", 0.4449, 0.0893, 0.9009], ["H", 0.7518, 0.8797, 0.8931]]}, "structure_after_r2scan": {"lattice_angstrom": [[11.0, 0.0, 0.0], [-5.5, 9.526, 0.0], [0.0, 0.0, 24.02]], "sites_fractional": [["Mo", 0.245, 0.7473, 0.0633], ["S", 0.9129, 0.4148, 0.9981], ["S", 0.9122, 0.414, 0.1279], ["Mo", 0.4112, 0.0807, 0.0627], ["S", 0.0788, 0.7471, 0.998], ["S", 0.079, 0.7484, 0.1285], ["Mo", 0.2457, 0.2467, 0.0633], ["S", 0.9119, 0.9134, 0.9971], ["S", 0.9121, 0.9144, 0.1275], ["Mo", 0.4116, 0.5806, 0.0635], ["S", 0.0808, 0.2476, 0.9984], ["S", 0.0773, 0.2463, 0.1274], ["Mo", 0.5783, 0.9147, 0.0625], ["S", 0.2463, 0.581, 0.998], ["S", 0.2449, 0.5806, 0.1284], ["Mo", 0.5785, 0.4147, 0.0635], ["S", 0.2452, 0.0808, 0.9973], ["S", 0.245, 0.08, 0.1279], ["Mo", 0.7453, 0.7474, 0.0627], ["S", 0.4113, 0.4136, 0.9987], ["S", 0.4115, 0.4139, 0.1288], ["Mo", 0.9118, 0.0803, 0.0619], ["S", 0.5774, 0.7474, 0.998], ["S", 0.579, 0.7483, 0.1279], ["Mo", 0.7453, 0.2478, 0.0625], ["S", 0.4107, 0.9132, 0.9978], ["S", 0.4123, 0.9149, 0.1281], ["Mo", 0.9124, 0.5814, 0.0632], ["S", 0.5784, 0.2488, 0.9979], ["S", 0.5778, 0.2474, 0.1278], ["Mo", 0.0791, 0.9141, 0.0626], ["S", 0.7453, 0.5801, 0.9984], ["S", 0.7455, 0.5817, 0.1284], ["Mo", 0.0793, 0.4144, 0.0628], ["S", 0.745, 0.0814, 0.9969], ["S", 0.7459, 0.0806, 0.1267], ["O", 0.123, 0.8438, 0.5277], ["O", 0.6261, 0.6798, 0.6739], ["O", 0.267, 0.5399, 0.3054], ["Be", 0.599, 0.8974, 0.7037], ["Be", 0.2219, 0.6503, 0.2958], ["O", 0.5319, 0.7802, 0.7477], ["Be", 0.928, 0.3816, 0.7239], ["O", 0.5087, 0.9554, 0.6799], ["O", 0.6694, 0.7085, 0.4571], ["O", 0.8997, 0.6697, 0.8698], ["Be", 0.6248, 0.055, 0.2595], ["O", 0.8929, 0.0541, 0.7427], ["O", 0.8017, 0.4336, 0.3376], ["Be", 0.252, 0.1214, 0.2674], ["O", 0.2777, 0.973, 0.6673], ["Be", 0.5562, 0.6753, 0.5119], ["O", 0.108, 0.3165, 0.5083], ["Be", 0.4073, 0.4019, 0.4321], ["O", 0.2064, 0.8697, 0.8691], ["O", 0.4994, 0.0526, 0.2921], ["O", 0.199, 0.2248, 0.2507], ["Be", 0.7772, 0.0911, 0.5166], ["Be", 0.345, 0.9452, 0.2678], ["Be", 0.9359, 0.0528, 0.5978], ["Be", 0.5314, 0.8489, 0.4009], ["O", 0.094, 0.7212, 0.7626], ["Y", 0.0662, 0.8148, 0.4344], ["O", 0.3491, 0.7822, 0.8305], ["Be", 0.5568, 0.0774, 0.3563], ["Y", 0.0395, 0.8608, 0.8211], ["Be", 0.4179, 0.3276, 0.6496], ["Be", 0.1116, 0.2198, 0.8666], ["O", 0.6748, 0.113, 0.5549], ["Be", 0.7532, 0.0758, 0.4041], ["O", 0.6905, 0.1867, 0.8001], ["Be", 0.8295, 0.3174, 0.3617], ["O", 0.8543, 0.7061, 0.7584], ["O", 0.984, 0.1797, 0.6387], ["Be", 0.4074, 0.209, 0.5062], ["Be", 0.2311, 0.9784, 0.7268], ["O", 0.4294, 0.6911, 0.4106], ["O", 0.2605, 0.0075, 0.4067], ["O", 0.5449, 0.56, 0.7762], ["Y", 0.2963, 0.3922, 0.5571], ["Be", 0.8552, 0.556, 0.6097], ["O", 0.4762, 0.9487, 0.3982], ["O", 0.4902, 0.3365, 0.4648], ["O", 0.3199, 0.7894, 0.2642], ["O", 0.2494, 0.1764, 0.5159], ["O", 0.4568, 0.7557, 0.5206], ["O", 0.6089, 0.9135, 0.2492], ["O", 0.4791, 0.0654, 0.8714], ["Be", 0.4046, 0.0185, 0.4292], ["Y", 0.864, 0.7911, 0.5394], ["O", 0.2739, 0.2947, 0.866], ["Be", 0.8306, 0.3517, 0.8008], ["O", 0.5188, 0.1928, 0.3841], ["O", 0.0925, 0.9843, 0.7373], ["O", 0.8615, 0.6133, 0.4915], ["Y", 0.3716, 0.3433, 0.7782], ["Y", 0.5504, 0.1599, 0.7247], ["O", 0.7159, 0.2096, 0.2389], ["O", 0.4217, 0.5297, 0.4838], ["Be", 0.3496, 0.941, 0.833], ["O", 0.3536, 0.2058, 0.317], ["O", 0.9368, 0.4061, 0.5136], ["O", 0.459, 0.2884, 0.7033], ["O", 0.8094, 0.2405, 0.6886], ["O", 0.7345, 0.9556, 0.6653], ["Y", 0.4845, 0.6881, 0.8338], ["Be", 0.8503, 0.1131, 0.6885], ["Y", 0.894, 0.3236, 0.6028], ["O", 0.0422, 0.0828, 0.8297], ["O", 0.851, 0.4086, 0.8619], ["O", 0.9108, 0.6836, 0.376], ["O", 0.5486, 0.4431, 0.2588], ["Be", 0.9389, 0.6253, 0.7494], ["O", 0.2507, 0.3336, 0.4039], ["O", 0.2789, 0.5122, 0.7797], ["O", 0.5452, 0.3081, 0.8136], ["Y", 0.5956, 0.8952, 0.5902], ["O", 0.6973, 0.9166, 0.4011], ["Be", 0.5786, 0.1994, 0.8376], ["O", 0.4652, 0.1015, 0.4845], ["Be", 0.7768, 0.8554, 0.4319], ["Y", 0.7211, 0.5271, 0.4166], ["O", 0.0975, 0.5765, 0.8778], ["Y", 0.0909, 0.1623, 0.4544], ["O", 0.9715, 0.3384, 0.7845], ["O", 0.1651, 0.4963, 0.5831], ["Be", 0.5683, 0.2471, 0.447], ["Be", 0.5878, 0.3626, 0.5816], ["Be", 0.3674, 0.6489, 0.4732], ["O", 0.7471, 0.4185, 0.5755], ["Be", 0.8681, 0.3141, 0.4571], ["Be", 0.1313, 0.3958, 0.7528], ["O", 0.5216, 0.4473, 0.6072], ["O", 0.9872, 0.5526, 0.6229], ["O", 0.0926, 0.4689, 0.6989], ["Be", 0.6411, 0.6156, 0.619], ["Be", 0.1319, 0.2344, 0.6693], ["Y", 0.8441, 0.1086, 0.8246], ["O", 0.0105, 0.2735, 0.8814], ["Be", 0.5153, 0.0925, 0.5481], ["O", 0.1006, 0.6256, 0.3363], ["O", 0.9571, 0.3662, 0.4005], ["O", 0.258, 0.2585, 0.6324], ["O", 0.1535, 0.259, 0.734], ["O", 0.5715, 0.5732, 0.8827], ["O", 0.7265, 0.1561, 0.3578], ["O", 0.2701, 0.7229, 0.6471], ["Be", 0.5255, 0.6258, 0.4203], ["O", 0.4731, 0.2091, 0.5715], ["Y", 0.8636, 0.8406, 0.6885], ["Be", 0.3587, 0.1354, 0.369], ["O", 0.4034, 0.9427, 0.5802], ["O", 0.8157, 0.667, 0.62], ["Y", 0.237, 0.7305, 0.5533], ["Be", 0.9452, 0.5847, 0.3424], ["O", 0.2475, 0.9917, 0.248], ["Be", 0.9502, 0.5661, 0.8777], ["O", 0.6926, 0.8867, 0.857], ["Be", 0.131, 0.5611, 0.6422], ["Be", 0.2087, 0.7298, 0.8642], ["O", 0.845, 0.461, 0.7518], ["Be", 0.5619, 0.6603, 0.7288], ["O", 0.5171, 0.506, 0.3841], ["O", 0.2017, 0.5924, 0.4775], ["Be", 0.0515, 0.0975, 0.7602], ["Be", 0.0072, 0.409, 0.8642], ["O", 0.9956, 0.9548, 0.6078], ["Y", 0.3717, 0.415, 0.3024], ["O", 0.8293, 0.0042, 0.549], ["O", 0.6396, 0.7094, 0.5664], ["Y", 0.177, 0.5014, 0.3889], ["Y", 0.2239, 0.0308, 0.5884], ["Y", 0.5985, 0.3, 0.2881], ["Y", 0.7105, 0.5344, 0.8202], ["Be", 0.0969, 0.4519, 0.5169], ["O", 0.3476, 0.0055, 0.7721], ["Be", 0.3628, 0.9009, 0.6475], ["O", 0.7317, 0.3449, 0.4577], ["O", 0.8304, 0.1491, 0.4589], ["O", 0.9364, 0.9176, 0.4501], ["Y", 0.269, 0.6942, 0.742], ["Be", 0.8214, 0.4564, 0.5107], ["H", 0.6788, 0.8961, 0.2337], ["H", 0.8013, 0.2451, 0.2181], ["H", 0.1395, 0.2135, 0.2197], ["H", 0.4125, 0.7992, 0.2579], ["H", 0.3331, 0.3584, 0.8945], ["H", 0.6012, 0.5851, 0.9209], ["H", 0.4301, 0.0744, 0.9029], ["H", 0.7224, 0.8642, 0.8915]]}, "definitions": "The barrier for holes is the channel's valence edge less the insulator's, and that for electrons is the insulator's conduction edge less the channel's. By our own rule, the glass's valence edge passes over one filled level for every 20 anions, which in oxides usually puts it 0.2 to 0.7 eV under the highest, and with nitrogen can put it further. Its conduction edge passes over up to as many empty levels that are spread over fewer than ten atoms.", "run_times": ["r²SCAN and HSE06 on the channel in our DFT code, 2 runs (3 to 12 atoms): 8 to 30 s each on 16 vCPUs (AMD EPYC, Intel Xeon).", "melt, quench and vibrations of the glass with PET-MAD, 6 runs (129 atoms): 2,192 to 3,341 s each on 4 vCPUs (AMD EPYC).", "r²SCAN relaxation of the glass in our DFT code, 6 runs (129 atoms): 73 to 225 s each on 16 vCPUs (AMD EPYC, Intel Xeon).", "levels of the glass in our DFT code, once with HSE06 and twice with dielectric-dependent PBE0, 6 runs (129 atoms): 179 to 435 s each on 16 vCPUs (AMD EPYC, Intel Xeon).", "melt and quench of the film with PET-MAD, 16 runs (154 atoms): 1,978 to 3,199 s each on 4 vCPUs (AMD EPYC).", "relaxation of the sheet on the film with PET-MAD and D3, 16 runs (190 atoms): 588 to 1,323 s each on 4 vCPUs (AMD EPYC).", "r²SCAN+rVV10 relaxation of the stack in our DFT code, 16 runs (190 atoms): 67 to 285 s each on 16 vCPUs (AMD EPYC)."]}